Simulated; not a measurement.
{"material": "amorphous SiO₂/largely crystalline HfO₂ with an oxide layer of 75% Gd and 25% Ca", "family": "dipole layers between amorphous silica and largely crystalline hafnia", "design": {"dopant": "Gd", "codopant": "Ca", "share": 25}, "added_cations_1e14_per_cm2": {"Ca": 1.81, "Gd": 5.44}, "method": "Learned potentials made this structure. NEP89 quenched the two films, and PET-MAD relaxed them, and then, with every mass set to 25 u, melted the middle of the stack at 5000 K, held it at 3200 K for 4.5 ps, cooled it to 1400 K in 9 ps and then to 100 K, and relaxed it. r²SCAN in VASP at 420 eV (PAW, Γ point, dipole correction) then relaxed it for up to 12 steps, towards 0.12 eV/Å. Atoms tagged 0 stayed where the potentials put them, and those tagged 2 moved as one body. A threshold shift is the vacuum step of a blank, which is the same stack with a layer of HfO₂, less this stack's. The learned potential is poor for open 4f shells, so it melted Y in place of Gd, and only the DFT relaxation tells the two apart. There Gd is trivalent, with its 4f electrons held in the core, so their levels are left out of the gap. Our DFT code has no PAW file of Eu, Gd or Yb with 4f in the core, so VASP calculated these cells. The undoped ones are our DFT code's.", "check_against_measurements": "This method missed its check: for six elements, differences between mean shifts were 0.32 V off, where 0.25 was allowed and predicting no change gives 0.44. That supports a large change's direction, and not its size. The other quantities are unchecked. No measured shift was compared for Ca. Measured with Gd alone, in other stacks: about −0.35 V from a cap of unknown dose, though +0.11 V without the gate's silicon overlayer (Caraveo-Frescas et al., Applied Physics Letters, 2012).", "limits": "There is no silicon channel, gate metal or fixed charge, and the layer was put at the interface by hand. The potentials have no explicit long-range electrostatics. PET-MAD's energies favour large dipoles more than r²SCAN's do, so it probably exaggerates differences between layers. The slab's free faces can set its gap. The melt's height is fixed by an assumed volume for each oxide, which the added thickness mostly repeats.", "note": "This is one small glass. Its step scatters from glass to glass by 0.6 to 1.2 V, depending on the layer, so only the mean of many is a prediction. A state's shares are of its weight inside VASP's PAW spheres, and another division would give other shares.", "zero_of_the_shifts": "The blank only adds HfO₂ to HfO₂, which should shift nothing, yet its vacuum step lies 0.26 ± 0.05 V from that of the stack with no layer, for an unknown cause. So the zero of these shifts is unsure by about that much, and those from the blank were mostly more negative than the measured ones.", "threshold_shift_of_all_cells_V": {"mean": -0.67, "standard_error": 0.079, "cells": 127, "mean_from_the_stack_with_no_layer": -0.409}, "r2SCAN": {"vacuum_step_hafnia_less_silica_eV": -2.596, "slab_gap_eV": 3.233, "highest_filled_state_shares": {"Si": 0.01, "O": 0.97, "Hf": 0.0, "Gd": 0.0, "Ca": 0.02}, "lowest_empty_state_shares": {"Si": 0.0, "O": 0.15, "Hf": 0.85, "Gd": 0.0, "Ca": 0.0}, "threshold_shift_V": 1.123, "largest_force_left_eV_per_angstrom": 0.063, "dopants": {"Ca": {"effective_coordination_number": 4.9, "oxygen_bond_angstrom": 2.303, "share_of_its_oxygens_on_Si": 0.8, "share_of_its_oxygens_on_Hf": 0.3}, "Gd": {"effective_coordination_number": 4.87, "oxygen_bond_angstrom": 2.262, "share_of_its_oxygens_on_Si": 0.54, "share_of_its_oxygens_on_Hf": 0.46}}, "Si_O_Si_bridges": 41, "oxygens_on_one_Si": 14, "O_O_bonds": 0}, "structure_from_the_learned_potentials": {"cell_angstrom": [10.5, 10.5, 28.0], "elements": "Si Si O O O O O Si O O Si O O O Si O O O Si O O Si Si O O O O Si O O O O Si O Si O Si O Si O O O O O Si O Si Si Si O O Si Si O O O O O O Si O O O O O Si O Si Si O Si O O O O Hf O Hf Hf Hf O O O O O O Hf Hf Hf O O O Hf Hf Hf O O O O O Hf O O O O Hf Hf O O Hf O Hf O O O Hf Hf O O O Hf Hf O O Hf O Hf Hf O Hf O Hf O O O O O O O O O O O O O O Gd O O O O Gd Gd Ca O Gd O Gd O Ca Gd O O", "tags": "0001110101000000110010010001101100011110110111111000000001011011000101102221221221121121121221121121222211112222121212121211112221221111111122221111111111111111111", "positions_angstrom": [[7.484, 8.54, 6.31], [7.099, 0.85, 6.299], [1.597, 6.34, 5.968], [6.526, 1.602, 11.938], [2.754, 5.057, 12.222], [6.712, 0.24, 9.694], [4.735, 9.194, 8.977], [9.707, 9.864, 10.824], [6.748, 2.186, 5.433], [0.253, 0.596, 11.129], [2.865, 2.581, 6.436], [6.34, 3.605, 7.543], [8.898, 7.745, 6.357], [1.711, 3.65, 5.999], [1.023, 4.974, 6.61], [5.766, 0.5, 7.199], [3.188, 2.245, 15.217], [4.347, 6.753, 11.095], [5.43, 6.338, 6.074], [4.28, 2.982, 5.795], [5.473, 3.843, 12.595], [6.027, 9.98, 8.449], [9.657, 0.68, 8.129], [10.094, 3.044, 11.476], [5.428, 6.012, 7.689], [2.886, 7.628, 7.925], [1.308, 4.886, 8.212], [3.716, 1.03, 14.269], [1.781, 6.375, 10.28], [9.919, 5.189, 6.418], [4.475, 2.288, 10.396], [0.203, 5.351, 12.846], [6.574, 5.019, 8.326], [10.076, 2.051, 8.924], [5.82, 3.424, 6.002], [1.852, 2.556, 10.308], [5.148, 2.439, 11.864], [4.003, 1.742, 12.846], [1.701, 6.002, 13.049], [6.456, 7.503, 5.644], [2.544, 10.434, 14.185], [9.949, 5.29, 10.279], [7.07, 8.876, 7.859], [1.88, 7.568, 12.92], [3.195, 5.718, 10.732], [6.53, 4.803, 9.871], [9.698, 4.588, 11.708], [6.671, 0.587, 15.312], [6.763, 0.119, 11.301], [3.097, 2.569, 8.035], [2.08, 8.963, 5.839], [1.762, 10.338, 6.669], [2.645, 7.499, 6.32], [8.332, 1.097, 7.319], [2.472, 10.2, 8.113], [7.482, 9.965, 5.499], [10.321, 6.966, 8.369], [2.562, 8.952, 10.312], [4.007, 6.961, 5.631], [0.598, 5.897, 9.3], [9.974, 8.464, 11.51], [2.395, 1.121, 5.915], [9.438, 9.993, 9.23], [3.564, 4.537, 9.737], [0.201, 0.15, 6.999], [9.241, 6.435, 7.247], [7.943, 5.784, 7.939], [0.321, 2.066, 10.411], [3.154, 8.936, 8.847], [5.717, 9.599, 11.896], [3.238, 2.962, 9.575], [5.884, 4.93, 5.346], [5.756, 4.102, 20.637], [5.759, 7.603, 20.63], [8.284, 0.609, 20.831], [0.309, 7.685, 18.503], [8.281, 7.607, 20.828], [4.5, 0.602, 22.214], [5.457, 0.445, 18.647], [9.75, 4.105, 22.226], [3.03, 7.6, 20.821], [4.027, 4.209, 16.942], [6.855, 5.847, 18.873], [0.509, 0.616, 20.633], [1.478, 4.176, 16.972], [9.645, 5.866, 18.708], [4.501, 4.101, 22.22], [8.16, 2.362, 17.341], [5.773, 7.348, 14.938], [5.79, 2.355, 22.594], [1.652, 5.832, 19.019], [0.506, 4.103, 20.643], [9.75, 7.606, 22.215], [8.202, 5.868, 17.242], [0.205, 4.095, 18.62], [3.35, 2.348, 22.649], [1.539, 9.361, 19.0], [9.588, 9.418, 18.699], [0.542, 9.357, 22.577], [7.538, 9.743, 15.036], [1.918, 9.353, 21.11], [0.508, 7.602, 20.633], [3.034, 0.606, 20.824], [3.351, 9.351, 22.635], [6.772, 7.628, 16.828], [0.343, 0.538, 18.525], [5.517, 4.135, 18.451], [8.556, 5.604, 15.234], [8.6, 5.861, 22.648], [9.753, 0.607, 22.218], [5.761, 0.613, 20.635], [1.914, 2.353, 21.123], [4.341, 5.873, 18.844], [5.79, 9.354, 22.582], [4.398, 2.128, 18.311], [7.166, 5.855, 21.12], [2.758, 2.528, 17.224], [8.282, 4.106, 20.84], [6.866, 4.07, 16.954], [3.352, 5.856, 22.646], [5.396, 7.616, 18.43], [7.169, 9.357, 21.118], [1.681, 2.434, 18.988], [5.576, 5.432, 14.735], [8.206, 9.316, 17.232], [6.896, 2.37, 18.95], [4.499, 7.6, 22.21], [1.914, 5.85, 21.122], [8.603, 9.356, 22.646], [2.901, 5.88, 17.391], [0.54, 5.858, 22.594], [7.166, 2.357, 21.125], [4.388, 9.37, 18.448], [7.37, 2.03, 15.128], [6.94, 9.313, 18.907], [9.32, 0.619, 16.82], [9.635, 2.284, 18.773], [1.538, 0.893, 16.885], [9.281, 7.648, 16.996], [9.349, 4.019, 17.04], [8.602, 2.355, 22.654], [5.79, 5.854, 22.586], [0.542, 2.352, 22.597], [3.03, 4.102, 20.837], [8.276, 4.73, 12.406], [10.238, 2.715, 14.534], [7.254, 4.111, 14.246], [7.048, 7.388, 13.427], [4.209, 7.256, 16.689], [2.027, 5.657, 14.632], [6.668, 0.554, 16.991], [0.042, 4.614, 15.179], [2.152, 8.308, 15.013], [3.838, 4.216, 14.176], [5.131, 0.463, 14.854], [3.779, 8.691, 11.985], [8.314, 10.252, 11.736], [8.867, 8.534, 13.388], [1.466, 7.298, 16.884], [6.418, 5.912, 11.621], [0.414, 0.779, 14.989], [0.041, 9.17, 14.66], [4.203, 8.158, 14.143]]}, "structure_after_r2SCAN": {"cell_angstrom": [10.5, 10.5, 28.0], "elements": "Si Si O O O O O Si O O Si O O O Si O O O Si O O Si Si O O O O Si O O O O Si O Si O Si O Si O O O O O Si O Si Si Si O O Si Si O O O O O O Si O O O O O Si O Si Si O Si O O O O Hf O Hf Hf Hf O O O O O O Hf Hf Hf O O O Hf Hf Hf O O O O O Hf O O O O Hf Hf O O Hf O Hf O O O Hf Hf O O O Hf Hf O O Hf O Hf Hf O Hf O Hf O O O O O O O O O O O O O O Gd O O O O Gd Gd Ca O Gd O Gd O Ca Gd O O", "tags": "0001110101000000110010010001101100011110110111111000000001011011000101102221221221121121121221121121222211112222121212121211112221221111111122221111111111111111111", "positions_angstrom": [[7.484, 8.54, 6.31], [7.099, 0.85, 6.299], [1.597, 6.34, 5.968], [6.487, 1.562, 11.983], [2.718, 5.024, 12.252], [6.695, 0.227, 9.716], [4.735, 9.194, 8.977], [9.69, 9.841, 10.811], [6.748, 2.186, 5.433], [0.239, 0.568, 11.122], [2.865, 2.581, 6.436], [6.34, 3.605, 7.543], [8.898, 7.745, 6.357], [1.711, 3.65, 5.999], [1.023, 4.974, 6.61], [5.766, 0.5, 7.199], [3.088, 2.127, 15.277], [4.294, 6.751, 11.165], [5.43, 6.338, 6.074], [4.28, 2.982, 5.795], [5.423, 3.815, 12.582], [6.027, 9.98, 8.449], [9.657, 0.68, 8.129], [10.074, 3.006, 11.481], [5.428, 6.012, 7.689], [2.886, 7.628, 7.925], [1.308, 4.886, 8.212], [3.674, 0.955, 14.303], [1.77, 6.358, 10.294], [9.919, 5.189, 6.418], [4.433, 2.216, 10.415], [0.166, 5.278, 12.879], [6.574, 5.019, 8.326], [10.076, 2.051, 8.924], [5.82, 3.424, 6.002], [1.841, 2.537, 10.324], [5.107, 2.398, 11.873], [3.977, 1.72, 12.906], [1.657, 5.934, 13.1], [6.456, 7.503, 5.644], [2.549, 10.314, 14.176], [9.96, 5.265, 10.286], [7.07, 8.876, 7.859], [1.803, 7.506, 13.0], [3.168, 5.697, 10.767], [6.513, 4.799, 9.871], [9.68, 4.551, 11.7], [6.619, 0.461, 15.388], [6.749, 0.088, 11.32], [3.097, 2.569, 8.035], [2.08, 8.963, 5.839], [1.762, 10.338, 6.669], [2.645, 7.499, 6.32], [8.332, 1.097, 7.319], [2.472, 10.2, 8.113], [7.482, 9.965, 5.499], [10.321, 6.966, 8.369], [2.547, 8.929, 10.309], [4.007, 6.961, 5.631], [0.595, 5.892, 9.299], [9.942, 8.431, 11.489], [2.395, 1.121, 5.915], [9.418, 9.989, 9.223], [3.562, 4.503, 9.795], [0.201, 0.15, 6.999], [9.241, 6.435, 7.247], [7.943, 5.784, 7.939], [0.313, 2.042, 10.411], [3.154, 8.936, 8.847], [5.735, 9.539, 11.934], [3.223, 2.937, 9.58], [5.884, 4.93, 5.346], [5.663, 3.938, 20.694], [5.665, 7.439, 20.687], [8.191, 0.445, 20.888], [0.22, 7.519, 18.565], [8.188, 7.443, 20.885], [4.406, 0.438, 22.271], [5.396, 0.282, 18.709], [9.656, 3.941, 22.283], [2.936, 7.436, 20.878], [3.953, 4.045, 17.062], [6.777, 5.697, 18.951], [0.416, 0.452, 20.689], [1.417, 4.009, 17.041], [9.578, 5.7, 18.771], [4.408, 3.937, 22.276], [8.096, 2.216, 17.422], [5.747, 7.168, 15.0], [5.696, 2.191, 22.651], [1.58, 5.654, 19.097], [0.412, 3.939, 20.7], [9.657, 7.442, 22.272], [8.123, 5.703, 17.325], [0.139, 3.934, 18.681], [3.257, 2.184, 22.705], [1.45, 9.201, 19.066], [9.515, 9.262, 18.754], [0.448, 9.193, 22.634], [7.483, 9.616, 15.107], [1.825, 9.189, 21.166], [0.414, 7.438, 20.689], [2.94, 0.442, 20.88], [3.258, 9.187, 22.692], [6.701, 7.476, 16.903], [0.262, 0.374, 18.582], [5.44, 3.968, 18.526], [8.455, 5.459, 15.328], [8.507, 5.697, 22.704], [9.66, 0.443, 22.274], [5.667, 0.449, 20.692], [1.821, 2.189, 21.179], [4.273, 5.725, 18.925], [5.696, 9.19, 22.638], [4.324, 1.942, 18.37], [7.073, 5.691, 21.176], [2.691, 2.373, 17.3], [8.188, 3.942, 20.897], [6.799, 3.901, 17.081], [3.258, 5.692, 22.702], [5.321, 7.456, 18.486], [7.075, 9.193, 21.175], [1.616, 2.28, 19.054], [5.55, 5.259, 14.829], [8.134, 9.158, 17.299], [6.825, 2.189, 19.032], [4.405, 7.436, 22.266], [1.82, 5.686, 21.179], [8.509, 9.192, 22.703], [2.838, 5.717, 17.484], [0.447, 5.694, 22.65], [7.072, 2.193, 21.181], [4.335, 9.21, 18.492], [7.328, 1.9, 15.237], [6.872, 9.16, 18.981], [9.253, 0.47, 16.91], [9.572, 2.125, 18.84], [1.469, 0.746, 16.956], [9.198, 7.486, 17.09], [9.275, 3.868, 17.132], [8.509, 2.191, 22.71], [5.696, 5.69, 22.643], [0.448, 2.188, 22.653], [2.937, 3.938, 20.894], [8.251, 4.707, 12.38], [10.067, 2.628, 14.572], [7.243, 3.948, 14.195], [7.02, 7.243, 13.513], [4.134, 7.087, 16.765], [1.997, 5.566, 14.68], [6.598, 0.39, 17.062], [-0.02, 4.521, 15.247], [2.145, 8.175, 15.12], [3.788, 4.113, 14.189], [5.084, 0.392, 14.899], [3.708, 8.722, 12.056], [8.308, 10.238, 11.741], [8.824, 8.457, 13.386], [1.386, 7.11, 16.977], [6.382, 5.922, 11.614], [0.355, 0.682, 15.026], [-0.012, 9.057, 14.731], [4.192, 7.982, 14.207]]}, "run_times": ["melt and quench of 2 cells with the learned potential PET-MAD, 64 runs (163 atoms): 2,271 to 5,568 s each on 4 vCPUs (AMD EPYC, Intel Xeon).", "r²SCAN relaxation in VASP, 127 runs (163 atoms): 936 to 10,244 s each on 16 vCPUs (AMD EPYC, Intel Xeon).", "HSE06 single point in VASP, 4 runs (163 atoms): 1,462 to 2,427 s each on 16 vCPUs (AMD EPYC, Intel Xeon)."]}